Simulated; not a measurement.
{"formula": "Sr3CaAg2", "space_group": "C2/m", "property": "electric field gradients and quadrupole couplings", "method": {"name": "r²SCAN", "program": "dft", "known_error": "In our tests on 74 crystals, 83 quadrupole couplings of various elements lay typically 10% from the measured ones, and within 25% four times in five, though small ones can be far off."}, "notes": ["The gradients are for atoms at rest. Vzz is the tensor's principal value of largest size. A coupling is the size of eQVzz/h, for the isotope's tabulated quadrupole moment Q (Stone, IAEA, INDC(NDS)-0833, 2021). A site's number counts its element's sites in the structure's order."], "structure": {"cell": {"a": 18.647, "b": 4.574, "c": 12.935, "beta": 122.34}, "sites": [["Sr", "4i", 0.085, 0, 0.4327], ["Sr", "4i", 0.0848, 0, 0.9461], ["Sr", "4i", 0.3415, 0, 0.2553], ["Ca", "4i", 0.3351, 0, 0.7457], ["Ag", "4i", 0.2665, 0, 0.4487], ["Ag", "4i", 0.2678, 0, 0.9492]], "relaxed_in": "r²SCAN", "starting_structure": "a calculated one from the Alexandria database"}, "values": {"sites": {"Sr1": {"Vzz_1e21_V_per_m2": 3.68, "asymmetry": 0.51, "isotope": "87Sr", "quadrupole_coupling_size_MHz": 27.1, "highest_NQR_line_MHz": 4.42}, "Sr2": {"Vzz_1e21_V_per_m2": 3.73, "asymmetry": 0.29, "isotope": "87Sr", "quadrupole_coupling_size_MHz": 27.5, "highest_NQR_line_MHz": 4.55}, "Sr3": {"Vzz_1e21_V_per_m2": 1.69, "asymmetry": 0.36, "isotope": "87Sr", "quadrupole_coupling_size_MHz": 12.4, "highest_NQR_line_MHz": 2.05}, "Ca": {"Vzz_1e21_V_per_m2": 1.36, "asymmetry": 0.1, "Vzz_axis": "at 75° to its shortest bond (to Ag)", "isotope": "43Ca", "quadrupole_coupling_size_MHz": 1.34, "highest_NQR_line_MHz": 0.287}, "Ag1": {"Vzz_1e21_V_per_m2": 5.3, "asymmetry": 0.15}, "Ag2": {"Vzz_1e21_V_per_m2": 5.55, "asymmetry": 0.29}}}, "ground_state": {"method": "r²SCAN", "program": "dft", "energy_above_hull_meV_per_atom": 16, "magnetic_order": "none"}, "notes_on_the_results": {"notes": ["At Sr1, Sr2, Sr3, Ag1 and Ag2, a coarser mesh of k-points may change the gradient by up to a quarter, or by 0.04 × 10²¹ V/m² where it is small."]}, "run_times": {"this_property": ["r²SCAN single point with electric field gradients, 2 runs (12 atoms): 17 s (400 k-points) and 18 s (225 k-points) on 16 vCPUs (AMD EPYC)."]}}